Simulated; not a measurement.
{"kind": "the pinning of a ferroelectric domain wall by a point defect", "material": "ZnO", "phase": "wurtzite (P6₃mc), whose non-polar parent has flat hexagonal layers. That phase is assumed, and needn't be the stable one, nor switch in practice", "condition": "on its own relaxed lattice", "wall": "180° wall on (21-30), an IDB* with a kink every 2½ cells, whose step moves those kinks", "defect": "Sc in place of Zn, with a charge of +1", "site": "at (0.333, 0.667, 0) of the non-polar parent's cell", "method": "Plane-wave PAW DFT at 0 K, with no applied field and no zero-point energy, in our DFT code, whose builds are named with the runs below. The main method is r²SCAN+rVV10, on whose forces the structures were relaxed. The periodic cell has 216 sites and two walls, and is 29 Å long. Its vectors are held at the clean cell's, midway through a step. The defect repeats every 8.5 Å along the wall, one to 89 Å², and every energy is for that area. A uniform background balances its charge, with no correction. Its images make a charged sheet, whose field can attract a wall that is more polarisable than a domain. One wall was put at 8 places, 1.1 Å apart. At each, the defect began on its own site, wherever the switching had carried that, and its diffusion wasn't searched. Deep in a domain the defect lies 8.8 Å or more from either wall. Each time DFT relaxed it, the learned potential PET-MAD then relaxed 11 shaken copies, and DFT tried the lowest other forms that it found, and those from the wall's other places, if any. A wall's stated distance leaves out any slide or lean of under a fifth of a step. At its lowest place, the host's moves and any empty site count from a clean cell whose wall lies only about there, which can shift them by 0.1 Å or more. A climbing elastic band joins each place to the next. It began on the clean wall's path, and on another too where PET-MAD found a lower one from other orders of the moving rows. The values in r²SCAN, PBEsol, LDA and HSE06 are single points on the main method's structures, stretched to each one's own lattice, which tend to agree better than separate relaxations would. Our DFT code's energies are on a shifted 2×2×1 k-mesh, at a cutoff of 540 eV (510 in HSE06). Its search for lower electronic states was on for each of those points, which were closed shells, without spin.", "numerical_checks": "For 55 cases in AlN, GaN and ZnO, a cell of 1.5 or 2 times the area, with longer columns, changed 54 bindings by 0.012 eV on average (7% of their mean size, and 0.15 eV at most, though some under 0.04 eV rose by half or more), and one by 0.22 eV, or 46% (GaN's N vacancy with a charge of +3, which took another form in the wider cell). But the barrier through the defect, less the clean wall's, fell in 46 of the 47 that have one, on average by about 100% of its mean size, and in nine enough to change its sign. For three defects in PbTiO₃, at 2.25 times the area, those two changes were 27% and 87%. For six at HfO₂'s Pbca wall, at twice the area, they were 7% and 104%, and for a charged vacancy the second changed sign. At another of HfO₂'s (010) walls three bindings fell by 8 to 38%, most for a charged vacancy that had held the wall partway through a step. So barriers, and such bindings, hold only for the cell that is named. Other walls of fluorites, and the niobates, hadn't been compared so. In 16 cases VASP's bindings on the same structures differed by 4% on average. Three times as many shaken copies changed none of 15 defects in AlN, HfO₂ and PbTiO₃ by over 1 meV, but shakes can miss a lower form altogether. Only fluorites can have had such starts, and the method says if they did. ", "series": ["The 180° wall on (21-30), an IDB* with a kink every 2½ cells, whose step moves those kinks, in ZnO, on its own relaxed lattice, with a defect at (0.333, 0.667, 0) of the non-polar parent's cell, in a supercell of 216 sites, changing the defect"], "lab_check": "No measured barrier or binding energy was found, nor any directly measured wall energy, so those are unchecked. The main method met five of six marks on walls' structure and gap, which were set beforehand. At GaN's (10-10) wall one domain's Ga layers lie 7.5 pm along c from the other's N layers, against a measured 8 ± 1 (7% less), and the wall expands by 4.7 pm, against 0 ± 4, which is the miss (1.7% of the planes' spacing; Labat et al., doi:10.1021/acsnano.5b03857). That plane is lower than (11-20), as is seen. The gap there is unchanged within 0.4%, where luminescence suggests a fall of 0.55% (arXiv:1607.04036). That met its mark only barely, so small changes of a gap shouldn't be trusted. In GaN with 31% Sc, the steps between facing columns are 2% larger for the metals, and 15% smaller for N, than those imaged in a film that its authors modelled at that share (arXiv:2312.08645).", "frame": "The wall lies in the xy plane, with the domain A above it and B below, and a step moves it upwards, so that B grows. From the non-polar parent, A's cations are shifted against its anions towards +x, and B's towards −x, and at a 90° wall both towards +z as well. A row is a line of atoms along x.", "meanings": "The binding energy is how far the lowest of the wall's places lies below the defect deep in the domain that it prefers. It's about zero or negative for a defect that repels the wall. The highest climb is the largest rise from any place to a later one as the wall passes, where steps beyond those calculated are taken to have the clean barrier.", "binding_energy_eV": {"r²SCAN+rVV10": 0.062, "r²SCAN": 0.061, "PBEsol": 0.061, "LDA": 0.058, "HSE06": 0.058}, "energy_deep_in_B_less_that_deep_in_A_eV": {"r²SCAN+rVV10": 0.0, "r²SCAN": 0.0, "PBEsol": 0.0, "LDA": 0.0, "HSE06": -0.001}, "clean_wall's_barrier_eV": {"r²SCAN+rVV10": 0.491, "r²SCAN": 0.486, "PBEsol": 0.482, "LDA": 0.524, "HSE06": 0.486}, "barrier_of_the_step_through_the_defect_upwards_and_downwards_eV": {"r²SCAN+rVV10": [0.201, 0.202], "r²SCAN": [0.205, 0.206], "PBEsol": [0.208, 0.208], "LDA": [0.226, 0.226], "HSE06": [0.214, 0.215]}, "highest_climb_to_pass_the_defect_upwards_and_downwards_eV": {"r²SCAN+rVV10": [0.553, 0.553], "r²SCAN": [0.547, 0.547], "PBEsol": [0.543, 0.543], "LDA": [0.583, 0.583], "HSE06": [0.544, 0.55]}, "agreement": "The methods agree on the sign of the defect's binding energy to the wall, and span 6% of the largest value. The methods agree on the sign of the barrier of the step through the defect, as the mean of its two directions, less the clean wall's, and span 9% of the largest value. The methods agree on the sign of the highest climb to pass the defect, in the harder direction, less the clean wall's barrier, and span 8% of the largest value.", "as_the_wall_passes": {"states": ["defect deep in A", "wall 3.5 Å below the defect", "top of band 1", "wall 2.5 Å below the defect", "top of band 2", "wall 1.4 Å below the defect", "top of band 3", "wall 0.3 Å below the defect", "top of band 4", "wall 0.7 Å above the defect", "top of band 5", "wall 1.8 Å above the defect", "top of band 6", "wall 2.8 Å above the defect", "top of band 7", "wall 3.9 Å above the defect", "defect deep in B"], "energies_eV": {"r²SCAN+rVV10": [0.0, 0.016, 0.482, -0.018, 0.433, -0.015, 0.471, -0.057, 0.145, -0.057, 0.391, -0.062, 0.447, -0.026, 0.473, 0.006, 0.0], "r²SCAN": [0.0, 0.015, 0.478, -0.018, 0.431, -0.005, 0.477, -0.044, 0.161, -0.045, 0.389, -0.061, 0.443, -0.026, 0.469, 0.005, 0.0], "PBEsol": [0.0, 0.013, 0.47, -0.019, 0.424, -0.003, 0.473, -0.041, 0.167, -0.042, 0.384, -0.061, 0.436, -0.027, 0.462, 0.003, 0.0], "LDA": [0.0, 0.014, 0.513, -0.017, 0.466, -0.014, 0.504, -0.054, 0.172, -0.054, 0.426, -0.058, 0.48, -0.024, 0.505, 0.005, 0.0], "HSE06": [0.0, 0.015, 0.482, -0.016, 0.438, 0.008, 0.491, -0.029, 0.185, -0.029, 0.395, -0.059, 0.446, -0.026, 0.47, 0.004, -0.001]}}, "in_r²SCAN+rVV10": {"clean_wall_energy_mJ_per_m2": 209, "single_domain": {"lattice_Å": {"a": 3.226, "c": 5.195}, "change_of_polarisation_as_the_wall_passes_by_Berry_phases_µC_per_cm2": 170.3}, "deep_in_A": {"Sc in place of Zn": {"distances_to_the_nearest_counter_ions_Å": [1.98, 1.98, 1.99, 2.0, 3.09], "Bader_charge": 2.02}, "furthest_move_of_a_host_atom": "O, by 0.13 Å"}, "deep_in_B": {"Sc in place of Zn": {"distances_to_the_nearest_counter_ions_Å": [1.98, 1.98, 1.99, 2.0, 3.1], "Bader_charge": 2.02}, "furthest_move_of_a_host_atom": "O, by 0.13 Å"}, "at_the_lowest_of_the_wall's_places": {"Sc in place of Zn": {"distances_to_the_nearest_counter_ions_Å": [1.97, 1.97, 1.99, 2.0, 3.1], "Bader_charge": 2.03}, "furthest_move_of_a_host_atom": "Zn, by 0.09 Å"}}, "from_the_last_filled_level_to_the_first_empty_one_on_the_k-mesh_deep_in_A_deep_in_B_and_at_the_lowest_place_eV": {"about": "The charged sheet bends the bands across this cell, which can narrow these by 1 eV or more, and in a squat cell its images can widen them. So they're neither the crystal's gap nor a lone defect's level.", "r²SCAN+rVV10": [1.87, 1.87, 1.84], "HSE06": [3.05, 3.05, 3.01], "with_the_walls_and_no_defect": {"r²SCAN+rVV10": 2.1, "HSE06": 3.34}}, "structure_in_r²SCAN+rVV10": {"about": "The atoms within 3.9 Å of the defect at the lowest of the wall's places, in Å from it.", "atoms": ["Sc 0.000 0.000 0.000", "O 0.576 1.855 0.329", "O 0.582 -1.238 1.419", "O 0.585 -0.623 -1.797", "O -2.002 -0.020 -0.018", "O 3.104 -0.020 -0.013", "Zn 2.596 -0.639 -1.826", "Zn -2.664 1.824 0.289", "Zn 0.011 -3.071 1.044", "Zn -2.650 -1.274 1.390", "Zn 2.667 1.853 0.327", "Zn -0.040 3.085 -1.095", "Zn 2.673 -1.267 1.435", "Zn -0.052 -2.475 -2.181", "Zn -0.048 0.615 -3.248", "Zn -2.692 -0.640 -1.815", "Zn 0.652 2.461 2.237", "Zn 0.656 -0.623 3.331", "O 0.587 -3.639 -0.723", "O 0.028 1.197 3.563", "O 0.579 2.426 -2.827", "O -2.008 3.025 -1.082", "O -2.015 -3.054 1.018", "O -2.013 0.588 -3.172", "O -2.015 -2.449 -2.129"]}, "run_times": ["r²SCAN+rVV10 relaxation of the unit cell in our DFT code, with starts or steps proposed by the learned potential PET-MAD, and its Berry phases (4 atoms): 22 s on 8 vCPUs (AMD EPYC).", "r²SCAN+rVV10 relaxations and elastic bands of a clean wall in our DFT code, with starts or steps proposed by the learned potential PET-MAD (108 atoms): 1,025 s on 8 vCPUs (AMD EPYC).", "r²SCAN+rVV10 single points in our DFT code, with a search for lower electronic states (108 atoms): 145 s on 8 vCPUs (AMD EPYC).", "r²SCAN+rVV10 relaxations and elastic bands of the clean wall in the defect's cell, in our DFT code, with starts or steps proposed by the learned potential PET-MAD (216 atoms): 2,469 s on 32 vCPUs (AMD EPYC).", "r²SCAN+rVV10 relaxations of the defect with the wall at one place, in our DFT code, with starts or steps proposed by the learned potential PET-MAD, 10 runs (216 atoms): 134 to 426 s each on 16 vCPUs (AMD EPYC, Intel Xeon).", "r²SCAN+rVV10 relaxations in our DFT code, where the defect's forms at the wall's places differed, from each other's: 17 s on 16 vCPUs (Intel Xeon).", "r²SCAN+rVV10 elastic bands of one step of the wall, in our DFT code, with starts or steps proposed by the learned potential PET-MAD, 7 runs (216 atoms): 1,372 to 3,785 s each on 16 vCPUs (AMD EPYC, Intel Xeon).", "r²SCAN+rVV10 single points in our DFT code, with a search for lower electronic states, 2 runs (216 atoms): 410 to 2,581 s each on 16 vCPUs (AMD EPYC).", "r²SCAN relaxation of the unit cell in our DFT code, with starts or steps proposed by the learned potential PET-MAD, and its Berry phases (4 atoms): 23 s on 8 vCPUs (AMD EPYC).", "r²SCAN single points in our DFT code, with a search for lower electronic states, 2 runs (216 atoms): 437 to 7,286 s each on 16 vCPUs (AMD EPYC, Intel Xeon).", "PBEsol relaxation of the unit cell in our DFT code, with starts or steps proposed by the learned potential PET-MAD, and its Berry phases (4 atoms): 19 s on 8 vCPUs (AMD EPYC).", "PBEsol single points in our DFT code, with a search for lower electronic states, 2 runs (216 atoms): 432 to 955 s each on 16 vCPUs (Intel Xeon).", "LDA relaxation of the unit cell in our DFT code, with starts or steps proposed by the learned potential PET-MAD, and its Berry phases (4 atoms): 22 s on 8 vCPUs (AMD EPYC).", "LDA single points in our DFT code, with a search for lower electronic states, 2 runs (216 atoms): 385 to 919 s each on 16 vCPUs (AMD EPYC, Intel Xeon).", "HSE06 relaxation of the unit cell in our DFT code, with starts or steps proposed by the learned potential PET-MAD (4 atoms): 25 s on 8 vCPUs (AMD EPYC).", "HSE06 single points in our DFT code, with a search for lower electronic states (216 atoms): 5,694 s on 32 vCPUs (AMD EPYC).", "HSE06 single points in our DFT code, with a search for lower electronic states (216 atoms): 404 s on one H100."]}